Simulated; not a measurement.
{"material": "amorphous Ge₃₅Te₃₄Se₃₁", "family": "selector and phase-change alloys", "design": {"base": "Ge", "second": "Se", "second_percent": 31, "third": "Te", "third_percent": 34, "fourth": null, "fourth_percent": 0}, "nominal_atomic_percent": {"Ge": 35.0, "Se": 31.0, "Te": 34.0}, "method": "One cell of this glass, which learned potentials quenched from the melt and DFT then relaxed. One cell's values scatter about the glass's. The melts were cooled under a load, which was chosen to bring six trial glasses near their measured densities. So fast a quench leaves more disorder than a real glass has, and the composition may really crystallise or unmix. VASP then calculated the cells in r²SCAN+rVV10 at one k-point, without spin. A cell counts as relaxed if no force is over 0.15 eV/Å. A learned potential proposes how the ions follow a strain or a field, and directions in which it slides are pinned. That can leave one cell's modulus a fifth too high. The moduli are Voigt's averages, an upper bound. Neighbours are counted within 0.4 Å of the sum of their covalent radii but not across four-membered rings, and their means are over the atoms. The mean bond length averages each kind of bond's median. The formation energy is from the elements' crystals and molecules, whose runs had their own cutoff and k-meshes, with no correction. The electrons' responses are plain r²SCAN's. The spectrum is of independent electrons on a finer mesh, with the empty bands raised by HSE06's shift. Tauc's line is fitted where α is 100,000 to 400,000 per cm. The index is at 1550 nm, from that spectrum alone. The index leaves out the defects' absorption, below the Tauc gap or under 0.25 eV in r²SCAN. A nearly gapless cell's index can be a fifth from the others'.", "check_against_measurements": {"summary": "Against measurements on chalcogenide films and glasses, this method's mean error, and its root-mean-square error in a change, were: density 3% low and 4% (32 cases, and 1 with no value); Young's modulus 14% low and 20% (32 cases); index 7% high and 11% (18 cases); dielectric constant κ 4% high and 24% (8 cases, and 2 with no value); Tauc gap 22% low and 29% (27 cases). Over amorphous materials of all sorts, they were 1% high and 2% for 50 bond lengths, and 1% high and 13% for 53 coordination numbers. Between like materials the Tauc gap did no better than predicting no change. There were too few cases to judge dielectric constant κ. No formation energy or thermal conductivity was compared.", "properties": {"density": {"bar": "met", "least_change_taken_as_resolved": "10%"}, "Young's modulus": {"bar": "missed, with an error in a change of 20%, against a bar of 13% and 44% for predicting no change", "least_change_taken_as_resolved": "22%"}, "refractive index": {"bar": "missed, with an error in a change of 11%, against a bar of 3.5% and 22% for predicting no change", "least_change_taken_as_resolved": "13%"}, "mean bond length": {"bar": "missed, with an error in a change of 2.7% among films, against a bar of 2% and 22% for predicting no change", "least_change_taken_as_resolved": "4%"}, "mean coordination number": {"bar": "missed, with an error in a change of 13% (15% among films), against a bar of 10% and 69% for predicting no change", "least_change_taken_as_resolved": "17%"}}, "failed": {"Tauc gap, between like materials": "an error in a change of 29%, against a bar of 9% and 24% for predicting no change"}}, "atoms_in_the_cell": {"Ge": 35, "Se": 31, "Te": 34}, "density_g_per_cm3": 4.911, "youngs_modulus_gpa": 22.045, "mean_coordination": 2.74, "mean_bond_length_angstrom": 2.533, "formation_energy_ev_per_atom": -0.063, "refractive_index": 3.755, "tauc_gap_ev": 0.706, "bulk_modulus_gpa": 16.898, "shear_modulus_gpa": 8.594, "hse06_gap_between_levels_at_gamma_ev": 0.725, "failures": ["It gave no response to a field. Its ε∞ was very uneven or far too large, as a level in the gap can make it, and is left out."], "structure_from_the_learned_potential": {"cubic_cell_side_angstrom": 14.639, "positions_angstrom": {"Ge": [[7.584, 13.778, 13.916], [3.05, 6.839, 14.419], [8.66, 9.716, 10.48], [5.817, 5.589, 14.1], [12.276, 13.52, 9.236], [13.187, 12.173, 5.984], [3.977, 5.42, 10.871], [9.28, 1.268, 7.093], [3.671, 1.733, 11.351], [11.348, 6.247, 1.992], [7.166, 6.794, 9.888], [9.824, 8.172, 2.374], [4.622, 12.097, 0.68], [1.924, 2.738, 5.753], [5.345, 2.232, 13.23], [8.313, 4.629, 9.191], [2.098, 14.129, 13.325], [10.26, 9.635, 4.397], [13.569, 1.131, 0.145], [11.856, 4.823, 9.779], [10.196, 7.476, 7.781], [11.631, 3.441, 7.653], [5.586, 12.871, 4.464], [4.449, 5.19, 4.084], [9.578, 12.571, 11.247], [6.139, 2.999, 6.528], [13.173, 3.946, 13.404], [7.86, 5.229, 2.351], [13.183, 0.038, 6.072], [12.657, 2.508, 3.576], [8.023, 12.774, 4.941], [2.79, 12.684, 11.404], [1.883, 9.333, 6.829], [1.128, 9.443, 11.189], [2.115, 8.161, 3.32]], "Se": [[13.33, 12.981, 11.312], [5.243, 7.84, 13.992], [5.202, 5.195, 6.352], [8.119, 10.365, 5.194], [11.5, 8.604, 6.169], [10.258, 14.493, 10.016], [1.183, 7.54, 5.417], [12.152, 1.849, 12.963], [6.269, 11.745, 13.66], [8.029, 4.953, 14.638], [7.607, 7.51, 2.937], [10.84, 10.566, 10.882], [11.195, 1.009, 5.209], [13.649, 0.609, 8.329], [12.006, 11.519, 7.931], [2.388, 4.012, 3.768], [1.444, 1.421, 12.158], [4.837, 7.101, 9.405], [7.886, 2.164, 5.183], [2.234, 6.438, 12.115], [9.827, 13.011, 13.563], [4.403, 7.421, 3.23], [8.612, 13.535, 7.08], [3.873, 4.597, 0.315], [7.465, 11.768, 10.465], [3.326, 3.454, 9.669], [6.026, 3.838, 2.919], [6.0, 4.557, 11.907], [8.037, 8.589, 8.305], [6.844, 2.782, 8.807], [5.575, 11.271, 2.714]], "Te": [[1.748, 10.724, 2.864], [13.53, 7.979, 12.902], [1.028, 8.067, 8.917], [10.159, 4.238, 3.142], [0.398, 0.964, 4.433], [9.809, 3.802, 11.129], [13.404, 4.735, 6.135], [14.121, 4.772, 11.112], [0.772, 6.963, 1.433], [11.956, 11.51, 3.734], [12.066, 0.383, 2.042], [4.078, 1.21, 6.519], [12.646, 9.782, 0.22], [0.097, 13.427, 0.088], [8.173, 7.781, 12.094], [0.638, 11.935, 10.049], [4.078, 0.061, 0.367], [11.718, 7.449, 9.814], [9.888, 9.706, 0.264], [13.294, 6.97, 3.438], [3.722, 10.274, 11.362], [1.134, 11.778, 6.105], [4.288, 0.435, 3.809], [7.346, 0.894, 12.058], [2.562, 10.516, 0.196], [0.845, 3.947, 7.806], [9.323, 13.336, 2.772], [4.155, 14.246, 9.87], [4.471, 9.437, 6.436], [7.412, 0.334, 1.581], [9.505, 5.086, 6.854], [0.131, 3.405, 0.752], [11.517, 5.984, 13.967], [4.774, 12.09, 6.878]]}}, "structure_relaxed_by_dft": {"cubic_cell_side_angstrom": 14.665, "positions_angstrom": {"Ge": [[7.668, 13.816, 13.915], [2.945, 6.794, 14.325], [8.781, 9.713, 10.57], [5.771, 5.596, 14.197], [12.385, 13.649, 9.23], [13.175, 12.404, 5.932], [4.041, 5.423, 10.856], [9.342, 1.152, 7.123], [3.77, 1.807, 11.419], [11.145, 6.033, 2.023], [7.208, 6.801, 9.901], [9.75, 8.051, 2.513], [4.705, 12.142, 0.657], [1.935, 3.016, 5.989], [5.508, 2.279, 13.266], [8.287, 4.617, 9.239], [2.125, 14.065, 13.254], [10.225, 9.635, 4.443], [13.526, 0.763, 0.09], [11.796, 4.723, 9.77], [10.291, 7.524, 7.85], [11.57, 3.412, 7.559], [5.558, 12.88, 4.502], [4.342, 5.153, 4.054], [9.736, 12.569, 11.309], [6.077, 2.95, 6.599], [13.247, 3.745, 13.473], [7.793, 5.15, 2.514], [13.133, 0.246, 5.993], [13.263, 2.816, 3.062], [7.972, 12.722, 4.958], [2.927, 12.746, 11.304], [1.791, 9.503, 6.609], [1.274, 9.554, 11.028], [2.023, 8.088, 3.115]], "Se": [[13.502, 13.062, 11.25], [5.155, 7.842, 14.034], [5.076, 5.146, 6.345], [8.058, 10.295, 5.174], [11.542, 8.678, 6.213], [10.324, 14.507, 10.044], [1.093, 7.631, 5.252], [12.276, 1.564, 12.914], [6.364, 11.787, 13.677], [7.977, 5.002, 0.13], [7.557, 7.393, 3.261], [10.984, 10.539, 10.915], [11.139, 1.218, 5.222], [13.642, 0.772, 8.271], [12.16, 11.652, 7.919], [2.319, 4.0, 3.71], [1.503, 1.385, 12.113], [4.89, 7.123, 9.408], [7.874, 2.182, 5.289], [2.217, 6.412, 11.999], [9.911, 12.993, 13.643], [4.304, 7.355, 3.068], [8.643, 13.443, 7.077], [3.79, 4.561, 0.264], [7.61, 11.768, 10.54], [3.262, 3.484, 9.706], [5.936, 3.755, 2.96], [6.053, 4.602, 11.964], [8.109, 8.646, 8.398], [6.771, 2.815, 8.885], [5.465, 11.262, 2.745]], "Te": [[1.639, 10.591, 2.484], [14.202, 8.564, 13.867], [0.914, 8.286, 8.701], [10.026, 4.095, 3.352], [0.427, 1.218, 4.488], [9.76, 3.837, 11.208], [13.349, 5.011, 6.342], [14.109, 4.619, 11.003], [0.516, 6.668, 1.324], [11.757, 11.697, 3.8], [12.091, 0.532, 2.191], [4.144, 1.077, 6.588], [12.501, 10.033, 0.682], [0.138, 13.164, 14.617], [8.232, 7.736, 12.128], [0.761, 12.05, 9.904], [4.042, 0.029, 0.314], [11.874, 7.363, 9.835], [9.756, 9.582, 0.404], [13.183, 6.905, 3.335], [3.898, 10.37, 11.136], [1.077, 11.952, 5.776], [4.381, 0.456, 3.896], [7.52, 0.942, 12.07], [2.73, 10.542, 14.582], [0.605, 4.26, 8.191], [9.261, 13.471, 2.833], [4.479, 14.346, 10.015], [4.383, 9.524, 6.308], [7.333, 0.36, 1.525], [9.47, 5.146, 6.927], [0.311, 2.882, 0.8], [11.465, 5.666, 14.175], [4.719, 12.157, 6.928]]}}, "run_times": ["melt and quench on a learned NEP in LAMMPS, and an anneal on PET-MAD-S 1.6, 6 runs (100 atoms): 1,014 to 1,072 s each on 4 vCPUs (AMD EPYC).", "r²SCAN+rVV10 relaxation in VASP, 6 runs (100 atoms): 699 to 2,042 s each on 16 vCPUs (AMD EPYC, Intel Xeon).", "r²SCAN response to a field in VASP, 4 runs (100 atoms): 1,684 to 3,428 s each on 16 vCPUs (AMD EPYC, Intel Xeon).", "r²SCAN+rVV10 force constants in VASP, 4 runs (100 atoms): 414 to 734 s each on 16 vCPUs (AMD EPYC, Intel Xeon).", "r²SCAN+rVV10 elastic constants in VASP, 6 runs (100 atoms): 701 to 1,218 s each on 16 vCPUs (AMD EPYC, Intel Xeon).", "HSE06 levels in VASP, 4 runs (100 atoms): 153 to 242 s each on 16 vCPUs (AMD EPYC, Intel Xeon).", "r²SCAN optical spectrum in VASP, 4 runs (100 atoms): 599 to 816 s each on 16 vCPUs (AMD EPYC)."]}